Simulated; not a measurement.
{"formula": "Nb8V", "space_group": "I4/mmm", "property": "electric field gradients and quadrupole couplings", "method": {"name": "r²SCAN", "program": "dft", "known_error": "In our tests on 74 crystals, none a known magnet or with a U, 83 quadrupole couplings lay typically 10% from the measured ones, but small ones can be far off, and in four salts with nearly degenerate d orbitals Fe's Mössbauer splittings were mostly 1.6 to 3 times too large."}, "notes": ["The gradients are for atoms at rest. Vzz is the tensor's principal value of largest size. A coupling is the size of eQVzz/h, for the isotope's tabulated quadrupole moment Q (Stone, IAEA, INDC(NDS)-0833, 2021). A site's number counts its element's sites in the structure's order.", "The remaining notes are on the crystal's structure and ground state.", "r²SCAN can give a metal moments that are too large, or that the real one lacks, and can choose the wrong order."], "caution": "Some of these results are doubtful; see the notes after them.", "values": {"sites": {"Nb1": {"Vzz_1e21_V_per_m2": -1.2, "asymmetry": 0.73, "isotope": "93Nb", "quadrupole_coupling_size_MHz": 9.25, "highest_NQR_line_MHz": 1.47}, "Nb2": {"Vzz_1e21_V_per_m2": -0.7, "asymmetry": 0.99, "isotope": "93Nb", "quadrupole_coupling_size_MHz": 5.41, "highest_NQR_line_MHz": 0.825}, "V": {"Vzz_1e21_V_per_m2": null}}}, "structure": {"cell": {"a": 9.827, "c": 3.287}, "sites": [["Nb", "8h", 0.3365, 0.3365, 0], ["Nb", "8i", 0.33, 0, 0], ["V", "2a", 0, 0, 0]], "relaxed_in": "r²SCAN", "starting_structure": "a calculated one from the Alexandria database"}, "ground_state": {"method": "r²SCAN", "program": "dft", "energy_above_hull_meV_per_atom": 24, "magnetic_order": "antiferromagnetic"}, "notes_on_the_results": {"notes": ["In 10²¹ V/m², Vzz comes out as +0.33 (asymmetry 0.04) at V. That isn't given as a value, since it changes much with the k-points.", "At Nb1, a coarser mesh of k-points changes the gradient by 18%.", "At Nb2, a coarser mesh of k-points changes the gradient by 16%.", "By Löwdin's projections, Nb1's d orbitals hold 4.37 electrons, and dxy + dx²−y² − (dxz + dyz)/2 − dz² is +0.06, with z along the axis of Vzz; Nb2's d orbitals hold 4.37 electrons, and dxy + dx²−y² − (dxz + dyz)/2 − dz² is 0.00, with z along the axis of Vzz. These counts move charge from anions to cations, so they compare only between sites with like neighbours, and to about 0.03 electron. A positive imbalance makes Vzz more positive, but uneven p orbitals, which aren't counted, often outweigh it.", "The gradients are those of the magnetic state, whose order, uneven filling of the orbitals or slight distortion can give a site a gradient or an asymmetry that the structure's symmetry forbids. Where it makes a site's atoms differ, the largest is given. Vzz runs from −1.20 to −1.01 at Nb1 and from ±0.47 to 0.70 at Nb2. An NQR line leaves out the hyperfine field of that order, which would split it.", "Where the asymmetry is near 1, Vzz's sign and axis say little.", "The remaining notes are on the crystal's structure and ground state.", "A non-collinear magnetic order, of which none was calculated, is likely to be lower."]}, "run_times": {"this_property": ["r²SCAN single point with electric field gradients, 2 runs (36 atoms, spin-polarised): 95 s (84 k-points) and 2.8 min (160 k-points) on 16 vCPUs (AMD EPYC).", "r²SCAN single point (36 atoms, 192 k-points, spin-polarised): 5.2 min on 16 vCPUs (AMD EPYC).", "Together these used 2.6 vCPU-hours."]}}